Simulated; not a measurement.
{"material": "amorphous SiO₂/largely crystalline HfO₂ with an oxide layer of 75% Sn and 25% W", "family": "dipole layers between amorphous silica and largely crystalline hafnia", "design": {"dopant": "Sn", "codopant": "W", "share": 25}, "added_cations_1e14_per_cm2": {"Sn": 5.44, "W": 1.81}, "method": "Learned potentials made this structure. NEP89 quenched the two films, and PET-MAD relaxed them, and then, with every mass set to 25 u, melted the middle of the stack at 5000 K, held it at 3200 K for 4.5 ps, cooled it to 1400 K in 9 ps and then to 100 K, and relaxed it. r²SCAN at 500 eV (PAW, Γ point, dipole correction) then relaxed it for up to 12 steps, towards 0.12 eV/Å. Atoms tagged 0 stayed where the potentials put them, and those tagged 2 moved as one body. The undoped stacks' and crystalline oxides' values were calculated beforehand in the DFT code, with the same PAW files. A threshold shift is the vacuum step of a blank, which is the same stack with a layer of HfO₂, less this stack's.", "check_against_measurements": "This method missed its check: for six elements, differences between mean shifts were 0.32 V off, where 0.25 was allowed and predicting no change gives 0.44. That supports a large change's direction, and not its size. The other quantities are unchecked. No measured shift was compared for Sn. No measured shift was compared for W.", "limits": "There is no silicon channel, gate metal or fixed charge, and the layer was put at the interface by hand. The potentials have no explicit long-range electrostatics. PET-MAD's energies favour large dipoles more than r²SCAN's do, so it probably exaggerates differences between layers. The slab's free faces can set its gap. The melt's height is fixed by an assumed volume for each oxide, which the added thickness mostly repeats.", "note": "This is one small glass. Its step scatters from glass to glass by 0.6 to 1.2 V, depending on the layer, so only the mean of many is a prediction. A state's shares are as the DFT code divides it among the atoms, and another division would give other shares.", "zero_of_the_shifts": "The blank only adds HfO₂ to HfO₂, which should shift nothing, yet its vacuum step lies 0.26 ± 0.05 V from that of the stack with no layer, for an unknown cause. So the zero of these shifts is unsure by about that much, and those from the blank were mostly more negative than the measured ones. This layer's mean shift is negative from the blank and positive from the stack with no layer, so the calculation doesn't show which way it moves a threshold.", "threshold_shift_of_all_cells_V": {"mean": -0.111, "standard_error": 0.076, "cells": 116, "mean_from_the_stack_with_no_layer": 0.153}, "r2SCAN": {"vacuum_step_hafnia_less_silica_eV": -1.276, "slab_gap_eV": 2.156, "highest_filled_state_shares": {"O": 0.95, "Si": 0.0, "Hf": 0.05, "Sn": 0.0, "W": 0.0}, "lowest_empty_state_shares": {"O": 0.55, "Si": 0.03, "Hf": 0.04, "Sn": 0.36, "W": 0.02}, "threshold_shift_V": 0.046, "largest_force_left_eV_per_angstrom": 0.264, "dopants": {"Sn": {"effective_coordination_number": 4.68, "oxygen_bond_angstrom": 2.019, "share_of_its_oxygens_on_Si": 0.38, "share_of_its_oxygens_on_Hf": 0.42}, "W": {"effective_coordination_number": 4.14, "oxygen_bond_angstrom": 1.8, "share_of_its_oxygens_on_Si": 0.0, "share_of_its_oxygens_on_Hf": 0.38}}, "Si_O_Si_bridges": 43, "oxygens_on_one_Si": 10, "O_O_bonds": 0}, "structure_from_the_learned_potentials": {"cell_angstrom": [10.5, 10.5, 30.0], "elements": "O Si O O Si Si O O O O O Si O Si O Si O O Si O O O O Si Si O Si O Si O Si O O O Si Si O O Si O O O Si O Si O Si Si Si O O O Si Si O O O Si O O O O O O O Si O O O O O O O O O Hf Hf O O O O O O O O Hf O O O O O O O Hf O O O O O O Hf Hf O O O O Hf O Hf Hf O O O Hf Hf O O O O Hf O O O Hf O Hf O O O Hf Hf Hf O Hf O Hf O Hf Hf Hf Hf O O Hf Sn O O Sn O O Sn O O O O W O O O O W O O Sn O O Sn O O Sn", "tags": "10000011001001100010110110111100101010111001000100110000111000100000101021221112222212211222121221111221111112211112122111212222222222111122111111111111111111111111111111", "positions_angstrom": [[8.406, 9.318, 9.83], [5.124, 1.172, 6.451], [5.323, 3.706, 8.789], [8.865, 1.651, 6.154], [7.66, 2.62, 6.673], [10.136, 1.412, 7.124], [6.986, 10.115, 11.732], [3.93, 0.466, 10.599], [8.237, 4.099, 6.42], [4.528, 6.225, 8.795], [10.082, 9.135, 11.933], [8.641, 9.618, 8.281], [7.549, 8.554, 5.429], [3.863, 0.991, 12.15], [3.1, 2.421, 12.115], [0.167, 6.698, 8.815], [8.772, 8.165, 7.579], [3.753, 8.69, 9.256], [2.95, 10.054, 9.661], [9.89, 0.076, 8.002], [9.166, 3.467, 10.614], [5.36, 1.297, 12.781], [0.75, 8.021, 8.019], [9.764, 7.57, 11.733], [0.386, 10.471, 11.408], [2.434, 0.303, 8.315], [7.27, 8.794, 10.856], [8.055, 7.556, 11.696], [2.383, 3.673, 11.313], [3.38, 4.375, 10.237], [5.025, 7.752, 8.84], [9.002, 6.321, 5.61], [6.309, 1.856, 10.479], [10.246, 2.674, 8.153], [8.673, 3.484, 12.169], [6.013, 2.256, 8.986], [9.91, 3.455, 13.236], [3.163, 4.462, 7.392], [10.293, 2.542, 9.841], [1.883, 4.781, 12.379], [5.82, 8.005, 12.787], [3.552, 1.296, 6.071], [1.809, 5.321, 7.089], [3.451, 10.187, 13.069], [9.44, 5.14, 6.639], [1.423, 5.681, 8.642], [2.34, 0.419, 6.705], [4.129, 5.968, 14.945], [8.935, 7.883, 5.97], [7.305, 10.165, 7.556], [1.638, 9.821, 10.587], [7.897, 2.073, 12.503], [4.047, 4.688, 8.784], [1.264, 8.144, 6.47], [5.156, 1.198, 8.089], [0.493, 4.634, 6.369], [6.139, 8.027, 10.0], [6.696, 1.2, 11.884], [10.089, 1.014, 10.407], [9.471, 5.82, 8.116], [0.996, 1.225, 6.299], [10.416, 8.448, 5.566], [5.209, 5.4, 13.868], [2.024, 6.709, 6.223], [6.22, 2.295, 5.961], [6.49, 9.203, 6.508], [7.465, 2.416, 8.277], [5.609, 8.139, 7.364], [10.308, 7.051, 10.318], [2.268, 9.375, 6.182], [1.222, 3.051, 10.365], [5.518, 10.246, 5.774], [4.268, 5.137, 24.521], [9.313, 7.142, 18.693], [6.752, 10.386, 22.753], [8.227, 3.386, 24.14], [0.987, 7.061, 19.401], [5.45, 8.642, 20.922], [8.003, 8.944, 20.462], [1.502, 3.383, 22.754], [4.27, 8.635, 24.517], [6.749, 3.387, 22.758], [9.475, 3.395, 22.553], [4.27, 1.636, 24.518], [2.225, 0.782, 17.835], [5.637, 5.137, 23.048], [4.228, 10.388, 22.56], [7.652, 4.742, 12.393], [9.128, 0.374, 14.81], [1.502, 6.883, 22.756], [1.828, 1.631, 24.568], [9.522, 1.638, 24.506], [6.074, 9.34, 15.505], [0.389, 5.134, 23.039], [0.084, 5.83, 20.656], [7.082, 8.637, 24.569], [1.827, 5.131, 24.569], [0.39, 1.299, 20.891], [1.186, 5.571, 17.933], [5.488, 1.616, 20.961], [10.097, 4.18, 17.176], [0.392, 8.632, 23.037], [4.224, 6.888, 22.562], [5.27, 5.127, 21.038], [2.858, 7.223, 19.869], [7.993, 1.21, 20.158], [5.75, 0.249, 16.908], [5.106, 0.069, 18.731], [6.207, 5.144, 17.811], [0.392, 1.632, 23.036], [7.083, 1.635, 24.568], [10.102, 0.387, 18.461], [4.215, 4.985, 18.825], [9.56, 10.3, 20.357], [4.559, 3.332, 20.362], [1.828, 8.634, 24.568], [7.951, 5.072, 20.682], [6.751, 6.886, 22.758], [1.505, 10.384, 22.751], [8.872, 0.611, 16.76], [7.144, 1.573, 16.782], [4.637, 5.534, 16.451], [9.521, 5.138, 24.514], [8.135, 3.345, 19.787], [9.522, 8.635, 24.509], [8.228, 6.884, 24.141], [4.222, 3.392, 22.563], [9.475, 6.887, 22.552], [7.08, 5.136, 24.571], [2.973, 3.382, 24.147], [8.229, 10.385, 24.138], [5.64, 1.636, 23.046], [9.478, 10.387, 22.552], [2.975, 10.382, 24.144], [1.531, 3.156, 17.31], [8.734, 6.854, 20.642], [2.75, 2.825, 19.845], [4.682, 6.89, 20.332], [2.974, 6.882, 24.147], [5.64, 8.637, 23.046], [6.338, 10.381, 20.237], [10.05, 3.219, 19.096], [0.175, 8.575, 20.723], [1.122, 1.964, 19.163], [10.385, 1.742, 14.235], [7.165, 6.382, 16.372], [9.804, 2.39, 16.246], [2.897, 4.676, 17.33], [9.394, 8.79, 16.374], [7.417, 9.714, 17.8], [7.85, 7.809, 17.496], [3.997, 0.437, 15.725], [3.935, 2.846, 16.733], [1.761, 2.2, 14.87], [3.808, 7.534, 14.793], [0.69, 8.652, 16.059], [1.287, 10.243, 15.606], [0.755, 0.819, 12.707], [1.084, 7.463, 14.813], [2.668, 5.179, 15.092], [2.699, 1.594, 16.307], [1.407, 8.266, 17.617], [10.056, 6.523, 12.884], [0.906, 5.49, 13.944], [6.211, 3.418, 19.074], [8.169, 4.389, 17.911], [6.714, 6.308, 12.972], [10.291, 5.066, 15.462], [6.347, 6.831, 18.904], [4.741, 9.122, 14.11]]}, "structure_after_r2SCAN": {"cell_angstrom": [10.5, 10.5, 30.0], "elements": "O Si O O Si Si O O O O O Si O Si O Si O O Si O O O O Si Si O Si O Si O Si O O O Si Si O O Si O O O Si O Si O Si Si Si O O O Si Si O O O Si O O O O O O O Si O O O O O O O O O Hf Hf O O O O O O O O Hf O O O O O O O Hf O O O O O O Hf Hf O O O O Hf O Hf Hf O O O Hf Hf O O O O Hf O O O Hf O Hf O O O Hf Hf Hf O Hf O Hf O Hf Hf Hf Hf O O Hf Sn O O Sn O O Sn O O O O W O O O O W O O Sn O O Sn O O Sn", "tags": "10000011001001100010110110111100101010111001000100110000111000100000101021221112222212211222121221111221111112211112122111212222222222111122111111111111111111111111111111", "positions_angstrom": [[8.378, 9.358, 9.833], [5.124, 1.172, 6.451], [5.323, 3.706, 8.789], [8.865, 1.651, 6.154], [7.66, 2.62, 6.673], [10.136, 1.412, 7.124], [6.936, 10.1, 11.762], [3.906, 0.496, 10.557], [8.237, 4.099, 6.42], [4.528, 6.225, 8.795], [10.117, 9.132, 11.936], [8.641, 9.618, 8.281], [7.549, 8.554, 5.429], [3.854, 0.996, 12.112], [3.088, 2.424, 12.094], [0.167, 6.698, 8.815], [8.772, 8.165, 7.579], [3.753, 8.69, 9.256], [2.952, 10.042, 9.64], [9.89, 0.076, 8.002], [9.12, 3.468, 10.586], [5.335, 1.323, 12.764], [0.75, 8.021, 8.019], [9.713, 7.588, 11.692], [0.389, 10.438, 11.331], [2.434, 0.303, 8.315], [7.253, 8.777, 10.871], [8.066, 7.592, 11.67], [2.373, 3.65, 11.267], [3.363, 4.338, 10.2], [5.025, 7.752, 8.84], [9.002, 6.321, 5.61], [6.317, 1.836, 10.47], [10.246, 2.674, 8.153], [8.636, 3.519, 12.148], [6.013, 2.256, 8.986], [9.965, 3.474, 13.135], [3.163, 4.462, 7.392], [10.255, 2.538, 9.835], [1.9, 4.816, 12.28], [5.891, 7.84, 12.724], [3.552, 1.296, 6.071], [1.809, 5.321, 7.089], [3.446, 10.141, 12.962], [9.44, 5.14, 6.639], [1.423, 5.681, 8.642], [2.34, 0.419, 6.705], [4.018, 5.849, 14.712], [8.935, 7.883, 5.97], [7.305, 10.165, 7.556], [1.622, 9.773, 10.516], [7.9, 2.079, 12.497], [4.047, 4.688, 8.784], [1.264, 8.144, 6.47], [5.156, 1.198, 8.089], [0.493, 4.634, 6.369], [6.124, 8.067, 9.978], [6.687, 1.196, 11.888], [10.053, 1.004, 10.388], [9.471, 5.82, 8.116], [0.996, 1.225, 6.299], [10.416, 8.448, 5.566], [5.057, 5.297, 13.622], [2.024, 6.709, 6.223], [6.22, 2.295, 5.961], [6.49, 9.203, 6.508], [7.465, 2.416, 8.277], [5.609, 8.139, 7.364], [10.323, 7.07, 10.305], [2.268, 9.375, 6.182], [1.186, 3.03, 10.362], [5.518, 10.246, 5.774], [4.08, 5.062, 24.193], [9.172, 7.04, 18.267], [6.564, 10.311, 22.426], [8.039, 3.312, 23.812], [0.876, 6.994, 19.063], [5.32, 8.517, 20.589], [7.855, 8.883, 20.146], [1.314, 3.308, 22.427], [4.082, 8.56, 24.19], [6.561, 3.312, 22.43], [9.286, 3.32, 22.225], [4.082, 1.561, 24.19], [2.173, 0.69, 17.664], [5.449, 5.062, 22.72], [4.039, 10.313, 22.233], [7.668, 4.757, 12.492], [9.137, 0.306, 14.523], [1.314, 6.808, 22.429], [1.64, 1.556, 24.24], [9.334, 1.564, 24.179], [6.043, 9.165, 15.283], [0.201, 5.059, 22.712], [-0.068, 5.779, 20.297], [6.894, 8.563, 24.241], [1.639, 5.056, 24.242], [0.234, 1.22, 20.591], [1.118, 5.446, 17.712], [5.306, 1.546, 20.644], [9.993, 4.118, 16.953], [0.204, 8.557, 22.709], [4.036, 6.814, 22.234], [5.146, 5.071, 20.708], [2.735, 7.142, 19.573], [7.847, 1.143, 19.88], [5.748, 0.105, 16.641], [5.103, -0.124, 18.442], [6.077, 4.888, 17.511], [0.204, 1.558, 22.709], [6.895, 1.56, 24.24], [10.007, 0.335, 18.161], [4.106, 4.887, 18.544], [9.414, 10.238, 20.034], [4.4, 3.268, 20.096], [1.64, 8.56, 24.24], [7.79, 5.071, 20.324], [6.563, 6.811, 22.43], [1.317, 10.309, 22.424], [8.82, 0.511, 16.454], [7.1, 1.476, 16.512], [4.592, 5.376, 16.182], [9.332, 5.064, 24.186], [8.033, 3.284, 19.573], [9.334, 8.56, 24.181], [8.04, 6.81, 23.813], [4.034, 3.317, 22.235], [9.287, 6.812, 22.224], [6.892, 5.061, 24.243], [2.785, 3.307, 23.819], [8.04, 10.31, 23.81], [5.451, 1.561, 22.718], [9.29, 10.312, 22.224], [2.786, 10.308, 23.816], [1.42, 3.051, 17.08], [8.621, 6.834, 20.27], [2.591, 2.794, 19.598], [4.561, 6.804, 19.963], [2.786, 6.807, 23.819], [5.452, 8.562, 22.718], [6.201, 10.3, 20.035], [9.906, 3.161, 18.854], [-0.011, 8.484, 20.364], [1.003, 1.893, 18.893], [10.402, 1.712, 14.049], [7.189, 6.352, 15.499], [9.724, 2.35, 15.982], [2.793, 4.543, 17.06], [9.403, 8.62, 15.943], [7.463, 9.554, 17.367], [7.782, 7.648, 16.94], [3.972, 0.327, 15.559], [3.869, 2.747, 16.568], [1.77, 2.158, 14.698], [3.764, 7.436, 14.672], [0.702, 8.587, 15.714], [1.27, 10.237, 15.405], [0.851, 0.816, 12.582], [1.165, 7.446, 14.456], [2.542, 5.099, 14.951], [2.663, 1.457, 16.114], [1.353, 8.14, 17.282], [9.956, 6.494, 12.815], [0.782, 5.405, 13.766], [6.104, 3.331, 18.831], [8.036, 4.334, 17.578], [6.802, 6.24, 13.428], [10.186, 5.144, 15.332], [6.276, 6.716, 18.286], [4.72, 8.952, 13.864]]}, "run_times": ["melt and quench of 2 cells with the learned potential PET-MAD, 64 runs (170 atoms): 2,104 to 5,144 s each on 4 vCPUs (AMD EPYC, Intel Xeon).", "r²SCAN relaxation, 128 runs (170 atoms): 124 to 938 s each on 16 vCPUs (AMD EPYC, Intel Xeon).", "HSE06 single point, 3 runs (170 atoms): 432 to 1,078 s each on 16 vCPUs (AMD EPYC, Intel Xeon)."]}